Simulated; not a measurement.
{"material": "amorphous Al₀.₉Hf₀.₁O₁.₅₅ on GaN", "family": "amorphous insulators on GaN and silicon carbide", "design": {"channel": "GaN", "host": "Al", "guest": "Hf", "share": 0.1, "nitrogen": 0}, "what": "one cell of amorphous Al₀.₉Hf₀.₁O₁.₅₅", "formula": "Al42Hf5O73", "method": "Quenched from the melt with the learned potential PET-MAD, which also gave the vibrations, and relaxed with its cell in r²SCAN (our DFT code). The gap with vibrations is from one snapshot, so its difference from the gap at rest is noisy. A gap is at Γ. It passes over one filled level for every 20 anions, and up to as many empty ones that are spread over fewer than ten atoms. Our DFT code is version 0.2.0, and VASP is version 6.6.1, in our patched build r10. PET-MAD gives forces in two ways, as the gradient of its energy and by a quicker direct prediction, which needn't agree with it. This cell was quenched with the gradient, and the glasses in the method's own check against measurements with the direct forces. The optical permittivity is from r²SCAN in VASP.", "check_against_measurements": {"summary": "Barriers for holes were compared with 18 photoemission values from three groups, mostly of simple oxides on GaN. A change of insulator within one group's values was 0.63 eV off, against 1.03 eV for predicting no change, but among the metal oxides alone it was hardly better than predicting no change. Barriers for electrons failed the same check (1.6 eV off, no better than no change), and oxynitrides, the interface's own dipole and the other properties are unchecked.", "properties": {"barrier for holes": {"bar": "missed, with an error in a change of 0.63 eV, where 0.5 was allowed and predicting no change gives 1.03", "least_change_taken_as_resolved": "0.65 eV"}}, "failed": {"barrier for electrons": "an error in a change of 1.63 eV, against a bar of 0.50 and 1.60 for predicting no change"}}, "known_limit": "Against 12 measured cases on GaN and SiC, ten of this method's conduction edges were within about 0.8 eV, as often high as low. MgO's was about 3 eV too low, and that of an oxide of Al and Ti 1.5 eV too high. So a change in the barrier for electrons between insulators was no better than predicting none.", "caveats": ["By our own rule, a cell is partly crystallised if its cations' strongest Bragg peak is over half a perfect crystal's. Glassy ones have 0.15 to 0.4 of it, and some lie between.", "The hybrid's gaps of these glasses can miss those of real films by about 2 eV either way. Silica's is 9.9 eV against a measured 8.9 (Afanas'ev and Stesmans, 2000), and MgO's barriers on GaN are 2.3 eV for holes and 0.1 for electrons, against a measured 1.2 and 2.8 (Supardan and colleagues, 2019)."], "quench_ps": 13.8, "partly_crystallised": false, "density_g_cm3": 3.679, "optical_permittivity_zz": 2.751, "gap_ev": {"r2scan": 4.307, "hse06": 5.371, "dielectric_dependent_pbe0": 7.237, "dielectric_dependent_pbe0_with_vibrations": 6.992}, "cations": {"Al": {"anions_around": 4.429, "median_bond_angstrom": 1.802}, "Hf": {"anions_around": 6.4, "median_bond_angstrom": 2.13}}, "largest_force_left_ev_angstrom": 0.02, "structure_from_learned_potential": {"lattice_angstrom": [[11.374, 0.0, 0.0], [0.0, 11.374, 0.0], [0.0, 0.0, 11.374]], "sites_fractional": [["O", 0.7171, 0.5871, 0.2541], ["O", 0.3886, 0.0533, 0.5545], ["O", 0.1245, 0.6569, 0.3592], ["O", 0.7217, 0.9079, 0.8789], ["Al", 0.6579, 0.284, 0.4162], ["O", 0.04, 0.5561, 0.7293], ["Al", 0.5877, 0.5595, 0.8088], ["O", 0.7549, 0.52, 0.5763], ["Al", 0.5145, 0.2555, 0.2277], ["O", 0.111, 0.2997, 0.3082], ["O", 0.2746, 0.4483, 0.4402], ["O", 0.7701, 0.1799, 0.3953], ["Al", 0.6598, 0.0416, 0.8185], ["O", 0.1828, 0.1175, 0.1771], ["Al", 0.4879, 0.0616, 0.4258], ["O", 0.3406, 0.6367, 0.0397], ["Al", 0.7691, 0.4367, 0.2068], ["Al", 0.0941, 0.0268, 0.2597], ["Al", 0.2405, 0.811, 0.7786], ["Al", 0.4034, 0.8136, 0.2919], ["Al", 0.5771, 0.8411, 0.868], ["O", 0.3013, 0.1229, 0.7589], ["Al", 0.8781, 0.7841, 0.5127], ["Al", 0.164, 0.3442, 0.4433], ["O", 0.1912, 0.4896, 0.9224], ["Al", 0.3918, 0.999, 0.7027], ["Al", 0.0678, 0.904, 0.9294], ["O", 0.8639, 0.6654, 0.8933], ["Al", 0.0407, 0.7734, 0.1218], ["O", 0.2001, 0.2176, 0.5314], ["O", 0.5305, 0.2057, 0.3789], ["Al", 0.9881, 0.3322, 0.2143], ["O", 0.9641, 0.4468, 0.9261], ["O", 0.7303, 0.0417, 0.1731], ["O", 0.6198, 0.0112, 0.5083], ["O", 0.3056, 0.6421, 0.5433], ["Al", 0.7678, 0.7328, 0.2256], ["Al", 0.3546, 0.5538, 0.1655], ["O", 0.5131, 0.9278, 0.3394], ["O", 0.324, 0.5018, 0.7435], ["O", 0.0201, 0.8473, 0.4728], ["O", 0.3313, 0.7112, 0.8445], ["Al", 0.7399, 0.3924, 0.6678], ["Al", 0.2625, 0.0879, 0.4656], ["O", 0.951, 0.0593, 0.3083], ["O", 0.5396, 0.2972, 0.0739], ["O", 0.8526, 0.2694, 0.1921], ["O", 0.8457, 0.9473, 0.5215], ["O", 0.1237, 0.3093, 0.732], ["O", 0.5304, 0.742, 0.2297], ["O", 0.5058, 0.091, 0.1592], ["Al", 0.1358, 0.8164, 0.3777], ["Hf", 0.341, 0.8125, 0.0158], ["O", 0.8911, 0.3642, 0.6761], ["O", 0.1355, 0.0189, 0.4165], ["O", 0.6499, 0.3584, 0.279], ["O", 0.0393, 0.3961, 0.5169], ["O", 0.1006, 0.873, 0.2364], ["O", 0.5842, 0.136, 0.9022], ["Hf", 0.609, 0.9218, 0.1717], ["Al", 0.8205, 0.1301, 0.2563], ["Al", 0.0065, 0.2765, 0.6211], ["Hf", 0.9311, 0.5355, 0.5773], ["O", 0.5441, 0.5506, 0.4312], ["Al", 0.6303, 0.6254, 0.539], ["O", 0.0834, 0.3337, 0.0935], ["Al", 0.2651, 0.2507, 0.676], ["O", 0.5484, 0.5576, 0.6601], ["O", 0.5299, 0.951, 0.7618], ["O", 0.5128, 0.7742, 0.5146], ["O", 0.1611, 0.8219, 0.0243], ["O", 0.9228, 0.4694, 0.2499], ["O", 0.0708, 0.6143, 0.1299], ["O", 0.2464, 0.4489, 0.1602], ["Hf", 0.3965, 0.4846, 0.5942], ["O", 0.3427, 0.1219, 0.0102], ["Al", 0.4951, 0.1598, 0.0152], ["Al", 0.8045, 0.8022, 0.9612], ["Al", 0.5621, 0.5966, 0.2836], ["Al", 0.8237, 0.5058, 0.9234], ["O", 0.5015, 0.5065, 0.1685], ["O", 0.7232, 0.7495, 0.5124], ["O", 0.7219, 0.7904, 0.0894], ["Al", 0.3414, 0.0811, 0.1841], ["Al", 0.629, 0.8621, 0.4457], ["O", 0.6783, 0.2897, 0.57], ["Al", 0.1225, 0.4845, 0.0621], ["O", 0.0844, 0.804, 0.8021], ["Al", 0.0804, 0.4371, 0.8226], ["O", 0.6174, 0.6996, 0.8485], ["O", 0.9598, 0.1409, 0.5604], ["O", 0.2914, 0.8303, 0.4074], ["Al", 0.9768, 0.6897, 0.7811], ["Al", 0.983, 0.0082, 0.4666], ["O", 0.3482, 0.0753, 0.343], ["Al", 0.2485, 0.0735, 0.8992], ["O", 0.4907, 0.4987, 0.9161], ["O", 0.7562, 0.1098, 0.7285], ["Hf", 0.7665, 0.0998, 0.5613], ["O", 0.7155, 0.4638, 0.8104], ["O", 0.9184, 0.631, 0.4331], ["O", 0.9457, 0.852, 0.0077], ["O", 0.9197, 0.7321, 0.2208], ["Al", 0.9882, 0.6094, 0.2875], ["O", 0.7158, 0.8489, 0.3118], ["O", 0.0999, 0.0485, 0.9084], ["O", 0.3483, 0.903, 0.1716], ["Al", 0.3328, 0.5598, 0.8876], ["O", 0.3589, 0.2527, 0.2102], ["Al", 0.5684, 0.4434, 0.0411], ["Al", 0.2579, 0.5969, 0.4029], ["O", 0.3894, 0.3164, 0.6219], ["O", 0.306, 0.8692, 0.6532], ["O", 0.3493, 0.6452, 0.2893], ["Al", 0.3641, 0.7833, 0.539], ["O", 0.5106, 0.8738, 0.0042], ["O", 0.9093, 0.7089, 0.6467], ["O", 0.7289, 0.468, 0.0493], ["O", 0.2999, 0.9267, 0.8697], ["Al", 0.2127, 0.2879, 0.1815]]}, "structure_after_r2scan": {"lattice_angstrom": [[11.455, 0.025, -0.181], [0.025, 10.928, -0.126], [-0.181, -0.126, 11.518]], "sites_fractional": [["O", 0.7202, 0.5855, 0.2557], ["O", 0.3905, 0.0476, 0.5553], ["O", 0.1245, 0.6557, 0.3624], ["O", 0.7193, 0.914, 0.8852], ["Al", 0.6597, 0.2892, 0.4145], ["O", 0.0352, 0.559, 0.7346], ["Al", 0.5859, 0.552, 0.8083], ["O", 0.7548, 0.5231, 0.5816], ["Al", 0.5138, 0.2597, 0.2275], ["O", 0.1105, 0.2978, 0.3068], ["O", 0.2795, 0.4422, 0.4315], ["O", 0.7715, 0.1812, 0.3941], ["Al", 0.6593, 0.0483, 0.8166], ["O", 0.1846, 0.1156, 0.1756], ["Al", 0.4857, 0.0674, 0.4308], ["O", 0.3443, 0.6322, 0.032], ["Al", 0.7719, 0.4313, 0.2041], ["Al", 0.0971, 0.0322, 0.2623], ["Al", 0.2341, 0.8082, 0.7748], ["Al", 0.4014, 0.8093, 0.2938], ["Al", 0.5757, 0.8448, 0.8729], ["O", 0.3102, 0.1369, 0.7628], ["Al", 0.8778, 0.7856, 0.5092], ["Al", 0.162, 0.3448, 0.4429], ["O", 0.1898, 0.4775, 0.9199], ["Al", 0.3922, 0.0053, 0.7038], ["Al", 0.068, 0.9136, 0.9337], ["O", 0.861, 0.6722, 0.8933], ["Al", 0.0416, 0.7771, 0.1234], ["O", 0.1977, 0.2256, 0.5415], ["O", 0.5316, 0.2108, 0.377], ["Al", 0.9872, 0.3278, 0.2117], ["O", 0.966, 0.4519, 0.9325], ["O", 0.7255, 0.0393, 0.1702], ["O", 0.6202, 0.017, 0.512], ["O", 0.3121, 0.6357, 0.5452], ["Al", 0.7706, 0.7349, 0.2271], ["Al", 0.3527, 0.5523, 0.1595], ["O", 0.5099, 0.9279, 0.3447], ["O", 0.3207, 0.4483, 0.7343], ["O", 0.0227, 0.8485, 0.4758], ["O", 0.3164, 0.6921, 0.8308], ["Al", 0.7468, 0.391, 0.6697], ["Al", 0.2642, 0.0942, 0.4723], ["O", 0.9532, 0.0621, 0.3052], ["O", 0.5417, 0.2938, 0.0771], ["O", 0.848, 0.2692, 0.1901], ["O", 0.844, 0.9494, 0.5087], ["O", 0.1229, 0.3074, 0.7364], ["O", 0.5298, 0.7362, 0.2354], ["O", 0.5035, 0.0887, 0.1627], ["Al", 0.1382, 0.823, 0.3832], ["Hf", 0.3371, 0.8122, 0.0132], ["O", 0.8978, 0.3629, 0.6727], ["O", 0.1374, 0.021, 0.4175], ["O", 0.6511, 0.3614, 0.2778], ["O", 0.0425, 0.4021, 0.5173], ["O", 0.1064, 0.8728, 0.24], ["O", 0.5801, 0.1413, 0.9014], ["Hf", 0.6018, 0.9185, 0.1754], ["Al", 0.8173, 0.1277, 0.2564], ["Al", 0.0191, 0.2759, 0.619], ["Hf", 0.93, 0.5381, 0.5788], ["O", 0.5449, 0.5391, 0.4324], ["Al", 0.6268, 0.6287, 0.5433], ["O", 0.0771, 0.326, 0.0933], ["Al", 0.2804, 0.2828, 0.6897], ["O", 0.5466, 0.5528, 0.6602], ["O", 0.5288, 0.9515, 0.7625], ["O", 0.516, 0.7705, 0.5201], ["O", 0.1606, 0.8263, 0.0271], ["O", 0.9244, 0.4704, 0.2483], ["O", 0.0674, 0.6156, 0.1256], ["O", 0.2409, 0.4493, 0.1521], ["Hf", 0.4084, 0.4697, 0.5755], ["O", 0.3436, 0.1217, 0.0118], ["Al", 0.4955, 0.1527, 0.0164], ["Al", 0.8053, 0.8113, 0.9694], ["Al", 0.5682, 0.5863, 0.2851], ["Al", 0.8228, 0.5088, 0.9269], ["O", 0.4993, 0.5029, 0.1658], ["O", 0.723, 0.7493, 0.5108], ["O", 0.7213, 0.7876, 0.0905], ["Al", 0.3418, 0.0819, 0.1886], ["Al", 0.6289, 0.8636, 0.4458], ["O", 0.6804, 0.2902, 0.5677], ["Al", 0.1125, 0.4805, 0.0538], ["O", 0.0802, 0.8115, 0.8056], ["Al", 0.0718, 0.4334, 0.8229], ["O", 0.6114, 0.6968, 0.8528], ["O", 0.9612, 0.1402, 0.5592], ["O", 0.2944, 0.827, 0.4114], ["Al", 0.9704, 0.6974, 0.7833], ["Al", 0.9824, 0.0107, 0.462], ["O", 0.3444, 0.082, 0.3485], ["Al", 0.2509, 0.0813, 0.8951], ["O", 0.4888, 0.4869, 0.9087], ["O", 0.7559, 0.1139, 0.7289], ["Hf", 0.7689, 0.1058, 0.5626], ["O", 0.7186, 0.4599, 0.8108], ["O", 0.9166, 0.6328, 0.4333], ["O", 0.9472, 0.8641, 0.0134], ["O", 0.921, 0.7389, 0.2229], ["Al", 0.9877, 0.6127, 0.2917], ["O", 0.7136, 0.8515, 0.314], ["O", 0.1039, 0.0601, 0.906], ["O", 0.3504, 0.9002, 0.1724], ["Al", 0.3281, 0.539, 0.8758], ["O", 0.359, 0.2567, 0.2103], ["Al", 0.5679, 0.4424, 0.0386], ["Al", 0.2607, 0.5981, 0.4011], ["O", 0.4044, 0.2983, 0.5979], ["O", 0.3032, 0.8698, 0.6559], ["O", 0.3448, 0.6438, 0.2858], ["Al", 0.3682, 0.7844, 0.5438], ["O", 0.5071, 0.8767, 0.0051], ["O", 0.9094, 0.7177, 0.6462], ["O", 0.7279, 0.4687, 0.0474], ["O", 0.298, 0.9247, 0.869], ["Al", 0.2113, 0.2885, 0.1806]]}, "run_times": ["r²SCAN and HSE06 on the channel's crystal in our DFT code (4 atoms): 11 s on 16 vCPUs (Intel Xeon).", "melt and quench of the insulator on the channel with PET-MAD, 10 runs (302 atoms): 782 to 4,257 s each on 16 vCPUs (AMD EPYC, Intel Xeon).", "r²SCAN relaxation of the stack in our DFT code, 10 runs (392 atoms): 305 to 552 s each on 16 vCPUs (AMD EPYC, Intel Xeon).", "melt, quench and vibrations of the glass with PET-MAD, on its energy's gradient, 6 runs (120 atoms): 5,559 to 5,728 s each on 4 vCPUs (AMD EPYC).", "r²SCAN relaxation of the glass in our DFT code, 6 runs (120 atoms): 136 to 316 s each on 16 vCPUs (AMD EPYC, Intel Xeon).", "levels of the glass in our DFT code, once with HSE06 and twice with dielectric-dependent PBE0, 6 runs (120 atoms): 265 to 451 s each on 16 vCPUs (AMD EPYC, Intel Xeon)."]}